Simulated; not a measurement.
{"formula": "Y2Ni2Sn", "space_group": "Immm", "property": "optical response and colour of a metal", "method": {"name": "r²SCAN", "program": "dft", "known_error": "In our tests on 21 metals, its reflectance near 633 nm missed the measured one by 4 percentage points in the median, but by 19 to 28 in copper, TiN and AuAl₂, and in an earlier test by 38 in VN."}, "notes": ["The spectrum is that of independent particles, without local fields or spin–orbit coupling. The free electrons' damping isn't calculated, but taken as 0.1 eV. The transitions between bands are smeared by 0.1 eV, and their lifetimes, which would smooth peaks and dips, are left out.", "A reflectance is a flat surface's at normal incidence, and the colour is that of its mirror reflection in daylight. They and ε are means over polarisations. The film is free-standing and has that mean ε, and the sunlight is AM1.5G. The sphere is far smaller than the wavelength, and a value for a range is a mean over photon energy.", "The lowest plasmon is taken as the first energy at which ε₁ rises through zero with an ε₂ under 2, or under 5 if that zero is sharp. The strongest peak of energy loss can lie far higher. Over 8 eV ε₁ often grazes zero, so the plasmon can be many eV wide, and another zero could have counted. Its energy hasn't been tested against measurement."], "structure": {"cell": {"a": 4.267, "b": 5.593, "c": 8.313}, "sites": [["Y", "4i", 0, 0, 0.2972], ["Ni", "4g", 0, 0.2881, 0], ["Sn", "2b", 0, 0.5, 0.5]], "relaxed_in": "r²SCAN", "starting_structure": "a calculated one from the Materials Project"}, "values": {"unscreened_plasma_energy_of_free_electrons_eV": 3.62, "least_unscreened_plasma_energy_over_polarisations_eV": 2.91, "polarisation_of_plasmon_and_onset": "along a", "lowest_plasmon_eV": 13.82, "interband_onset_eV": null, "reflectance_percent": {"450 nm": 47, "550 nm": 54, "633 nm": 53, "650 nm": 53}, "permittivity_at_633_nm": {"ε1": -0.45, "ε2": 19}, "interband_ε2": {"0.5 eV": 42, "0.75 eV": 33, "1 eV": 34, "1.25 eV": 29, "1.5 eV": 23, "2 eV": 19, "3 eV": 10, "5 eV": 7.8}, "plasmonic_quality_−ε1/ε2_at_633_nm": 0.02, "colour_CIELAB": {"L*": 78, "a*": -2, "b*": 6, "C*": 6}, "sunlight_absorbed_by_an_opaque_piece_percent": 44, "daylight_through_a_10_nm_film_percent": 26, "width_of_hyperbolic_range_eV": 0.0, "absorption_of_a_small_sphere_in_water_um2_per_um3": {"400 to 700 nm": 19, "700 to 1350 nm": 5.6}, "mean_interband_ε2_from_800_to_2500_nm": 31}, "ground_state": {"method": "r²SCAN", "program": "dft", "energy_above_hull_meV_per_atom": 19, "magnetic_order": "none"}, "notes_on_the_results": {"notes": ["The free electrons' plasma energy is 3.62 eV (4.1 along a, 2.9 along b and 3.8 along c). The plasmon is given for light polarised along a, where the crystal conducts best. That polarisation's ε₁ first rises through zero at 1.92 eV, but with an ε₂ of 15 that is too damped to count as a plasmon. The lowest zero that is sharp, or has little loss, is the plasmon at 13.82 eV.", "For light polarised along a, the ε₂ of the transitions between bands is already over 1 at 0.3 eV, the lowest energy that is looked at, so no onset is given. A clear window, in which it stays under 1 just above the plasmon, is looked for only where the plasmon lies under 5 eV.", "At 633 nm, by axis, ε is 0.62 + 15i along a, −0.16 + 25i along b and −1.8 + 17i along c. Depending on the polarisation, it reflects 49% along a, 57% along b and 53% along c, a contrast of 8 points.", "The absorption of a small sphere of it in water has no strong, clear peak between 0.5 and 5 eV, but rises to 62 μm² per μm³ by 5 eV. The sphere's plasmon needs ε₁ near −3.5 and a small ε₂.", "From 2.74 eV to 4.23 eV, ε₁ is negative for one polarisation and positive for another, and that is the widest of several such stretches. But to count as hyperbolic it has to be larger in size than ε₂ in both, and no such range is 0.05 eV wide. Within that stretch it comes nearest at 3.44 eV, where ε is 2.8 + 10i along a, −2.6 + 9.5i along b and 0.94 + 9.0i along c."]}, "run_times": {"this_property": ["r²SCAN single point with independent-particle optics (5 atoms, 600 k-points, 50 empty bands): 4.2 min on 4 vCPUs (AMD EPYC)."]}}